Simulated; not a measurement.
{"formula": "CaPd5P2", "space_group": "Immm", "property": "plasma frequency and Fermi velocity", "method": {"name": "r²SCAN", "program": "The DFT code and BoltzTraP2 26.3.1", "known_error": "In our tests on 28 metals, its plasma frequencies missed the measured ones by 13% in the median and were mostly too high, most of all in the magnets Fe and FeSn, at 1.7 and 2.6 times the measured."}, "notes": ["BoltzTraP2 interpolated the bands from 13200 irreducible k-points. The sums over the Fermi surface are at 300 K, without spin–orbit coupling. The plasma frequency is Drude's, unscreened. All electrons are taken to have one mean free path λ, which isn't calculated. Correlations that make electrons heavier are left out."], "structure": {"cell": {"a": 4.043, "b": 6.951, "c": 9.356}, "sites": [["Ca", "2a", 0, 0, 0], ["Pd", "2d", 0.5, 0, 0.5], ["Pd", "8l", 0, 0.198, 0.3452], ["P", "4j", 0.5, 0, 0.2525]], "relaxed_in": "r²SCAN", "starting_structure": "a calculated one from the Open Quantum Materials Database"}, "values": {"plasma_frequency_eV": 3.25, "rms_fermi_velocity_1e5_m_per_s": 3.23, "resistivity_times_mean_free_path_1e-16_ohm_m2": 17.0, "lowest_plasma_frequency_eV": 2.8, "highest_plasma_frequency_eV": 3.91, "resistivity_times_mean_free_path_along_best_axis_1e-16_ohm_m2": 12.5, "resistivity_times_mean_free_path_along_worst_axis_1e-16_ohm_m2": 21.2}, "ground_state": {"method": "r²SCAN", "program": "dft", "energy_above_hull_meV_per_atom": 47, "magnetic_order": "none"}, "notes_on_the_results": {"notes": ["The plasma frequency is 3.91 eV along b, 2.93 along a and 2.80 along c, with a root mean square of 3.25. On their own k-mesh, these sums have 0.64 states per eV and atom at the Fermi level.", "The resistivity times λ is 12.5 × 10⁻¹⁶ Ω m² along b, 20.4 along a and 21.2 along c, with a harmonic mean of 17.0."]}, "run_times": {"this_property": ["r²SCAN single point with band energies (8 atoms, 360 k-points, bands at 106 k-points): 17 s on 4 vCPUs (AMD EPYC).", "r²SCAN single point with band energies, 23 runs (8 atoms, 360 k-points): from 10 s (bands at 244 k-points) to 24 s (bands at 1,320 k-points) on 16 vCPUs (AMD EPYC), summing to 6.2 min.", "BoltzTraP2, band interpolation and Boltzmann transport, 4 runs (8 atoms, 4 bands): from 4 s (106 irreducible k-points) to 19 s (1,719 irreducible k-points) on 4 vCPUs (Intel Xeon), summing to 34 s.", "BoltzTraP2, band interpolation and Boltzmann transport, 2 runs (8 atoms, 4 bands): 2.2 min (4,858 irreducible k-points) and 13 min (13,200 irreducible k-points) on 32 vCPUs (AMD EPYC).", "Together these used 9.6 vCPU-hours."]}}